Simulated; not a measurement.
{"formula": "CuMnTe4", "space_group": "P2/m", "property": "electric field gradients and quadrupole couplings", "method": {"name": "r²SCAN+rVV10", "program": "dft", "known_error": "In our tests on 74 crystals, none a known magnet or with a U, 83 quadrupole couplings lay typically 10% from the measured ones, but small ones can be far off, and in four salts with nearly degenerate d orbitals Fe's Mössbauer splittings were mostly 1.6 to 3 times too large."}, "notes": ["The gradients are for atoms at rest. Vzz is the tensor's principal value of largest size. A coupling is the size of eQVzz/h, for the isotope's tabulated quadrupole moment Q (Stone, IAEA, INDC(NDS)-0833, 2021). A site's number counts its element's sites in the structure's order.", "Spin–orbit coupling is left out, which can move the gradients at and beside Te. In our tests it moved some heavy elements' by next to nothing, and Bi's in Bi₂Se₃ by over half.", "The gradients are those of the magnetic state, whose order, uneven filling of the orbitals or slight distortion can give a site a gradient or an asymmetry that the structure's symmetry forbids. Where it makes a site's atoms differ, the largest is given. An NQR line leaves out the hyperfine field of that order, which would split it.", "The remaining notes are on the crystal's structure and ground state.", "r²SCAN+rVV10 can give a metal moments that are too large, or that the real one lacks, and can choose the wrong order."], "caution": "Some of these results are doubtful; see the notes after them.", "structure": {"cell": {"a": 5.572, "b": 3.956, "c": 7.104, "beta": 91.07}, "sites": [["Cu", "1a", 0, 0, 0], ["Mn", "1f", 0, 0.5, 0.5], ["Te", "2m", 0.3053, 0, 0.3672], ["Te", "2n", 0.2185, 0.5, 0.8475]], "relaxed_in": "r²SCAN+rVV10", "starting_structure": "a calculated one from the Alexandria database"}, "values": {"sites": {"Cu": {"Vzz_1e21_V_per_m2": 1.17, "asymmetry": 0.55, "Vzz_axis": "at 84° to its shortest bond (to Te)", "isotope": "63Cu", "quadrupole_coupling_size_MHz": 6.24, "highest_NQR_line_MHz": 3.27}, "Mn": {"Vzz_1e21_V_per_m2": 0.77, "asymmetry": 0.99, "isotope": "55Mn", "quadrupole_coupling_size_MHz": 6.18, "highest_NQR_line_MHz": 1.64}, "Te1": {"Vzz_1e21_V_per_m2": 50.0, "asymmetry": 0.06}, "Te2": {"Vzz_1e21_V_per_m2": 23.6, "asymmetry": 0.78}}}, "ground_state": {"method": "r²SCAN+rVV10", "program": "dft", "energy_above_hull_meV_per_atom": 38, "magnetic_order": "ferromagnetic", "kind_of_order_is_decided_in_this_method": false}, "notes_on_the_results": {"notes": ["By Löwdin's projections, Cu's d orbitals hold 9.68 electrons, and dxy + dx²−y² − (dxz + dyz)/2 − dz² is −0.16, with z along the axis of Vzz. These counts move charge from anions to cations, so they compare only between sites with like neighbours, and to about 0.03 electron. A positive imbalance makes Vzz more positive, but uneven p orbitals, which aren't counted, often outweigh it.", "At Mn, Te1 and Te2, a coarser mesh of k-points may change the gradient by up to a quarter, or by 0.04 × 10²¹ V/m² where it is small.", "Where the asymmetry is near 1, Vzz's sign and axis say little.", "The remaining notes are on the crystal's structure and ground state.", "Another structure of this formula, one built by analogy with a form of CuMnSe₄, in space group P2_1/c, lies 17 meV per atom below the crystal.", "The magnetic order is undecided, since the lowest states are too close to rank with confidence."]}, "run_times": {"this_property": ["r²SCAN+rVV10 single point with electric field gradients, 2 runs (6 atoms, spin-polarised): 82 s (1,152 k-points) and 2.8 min (2,592 k-points) on 16 vCPUs (AMD EPYC).", "r²SCAN+rVV10 single point (6 atoms, 640 k-points, spin-polarised): 53 s on 16 vCPUs (AMD EPYC).", "Together these used 81 vCPU-minutes."]}}